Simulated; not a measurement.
{"formula": "BaB4Se7", "space_group": "Pmn2_1", "property": "band gap under pressure", "method": {"name": "r²SCAN, from cells of slightly less and more volume with the shape and atoms relaxed, at 0 K", "program": "dft", "known_error": "In our tests of r²SCAN on nine mostly stiff crystals without moments, the gap's dE/d ln V was on average 1.0 eV from the measured one and its dE/dP 7 meV per GPa, though a soft crystal's error per GPa can be many times that."}, "notes": ["The remaining notes are on the crystal's structure and ground state.", "The gap in r²SCAN is typically 20 to 30% too narrow, by our tests."], "caution": "Some of these results are doubtful; see the notes after them.", "structure": {"cell": {"a": 14.147, "b": 5.915, "c": 5.705}, "sites": [["Ba", "2a", 0, 0.1944, 0], ["B", "4b", 0.1241, 0.6718, 0.3965], ["B", "4b", 0.248, 0.1753, 0.4169], ["Se", "2a", 0, 0.8192, 0.5163], ["Se", "4b", 0.1251, 0.3377, 0.495], ["Se", "4b", 0.1255, 0.7111, 0.0368], ["Se", "4b", 0.2414, 0.84, 0.5375]], "relaxed_in": "r²SCAN", "starting_structure": "a calculated one from the Alexandria database"}, "values": {"gap_slope_with_pressure_meV_per_GPa": null, "gap_slope_with_log_volume_eV": null, "least_direct_gap_slope_with_log_volume_eV": 2.79, "hydrostatic_bulk_modulus_GPa": 55.8}, "ground_state": {"method": "r²SCAN", "program": "dft", "energy_above_hull_meV_per_atom": 21, "band_gap_eV": 2.57, "magnetic_order": "none"}, "notes_on_the_results": {"notes": ["With 2% less and more volume (steps of 0.02 in ln V), and the shape and atoms relaxed, the pressure changes by +1.16 and −1.07 GPa, which is a bulk modulus of 55.8 GPa. Each 1% of volume changes a by 0.38%, b by 0.30% and c by 0.32%.", "The r²SCAN gap changes by −48 meV when squeezed and by +14 meV when stretched. Those make no single slope, as the bottom of the conduction bands moves to another k-point when stretched. The squeezed side alone gives a dE/d ln V of 2.40 eV and the stretched side 0.69, and neither counts as a result.", "The least direct gap changes by −57 meV when squeezed and by +55 meV when stretched, so its dE/d ln V is 2.79 eV and its dE/dP is −50.1 meV per GPa."]}, "run_times": {"this_property": ["r²SCAN relaxation in a fixed cell, 6 runs (24 atoms, 80 k-points): from 34 s (3 steps) to 86 s (4 steps) on 16 vCPUs (Intel Xeon), summing to 6.2 min.", "r²SCAN single point with band energies, 3 runs (24 atoms, 18 k-points): from 22 s to 45 s (both of those: bands at 34 k-points) on 16 vCPUs (Intel Xeon), summing to 91 s.", "Together these used 2.1 vCPU-hours."]}}